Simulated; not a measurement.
{"formula": "LaMgTe2", "space_group": "Amm2", "property": "magnetic moments under pressure", "method": {"name": "r²SCAN+rVV10, from cells of slightly less and more volume with the shape and atoms relaxed, at 0 K", "program": "dft", "known_error": "In our tests of r²SCAN on three strongly magnetic metals, the net moment's fall with pressure was within 12% of the measured one in two of them, but three times too small in YFe₂, and in 29 crystals whose d ln m/d ln V was 1 or more, another meta-GGA found no magnetic order in half, and typically differed by a factor of two in the rest."}, "notes": ["The values leave out spin–orbit coupling."], "caution": "The crystal's structure or ground state is in some doubt; see the notes after the results.", "values": {"log_moment_slope_with_log_volume": 1.37, "hydrostatic_bulk_modulus_GPa": 43.0}, "structure": {"cell": {"a": 4.493, "b": 4.273, "c": 12.684}, "sites": [["La", "2a", 0, 0, 0], ["Mg", "2b", 0.5, 0, 0.2183], ["Te", "2a", 0, 0, 0.703], ["Te", "2b", 0.5, 0, 0.4361]], "relaxed_in": "r²SCAN+rVV10", "starting_structure": "a calculated one from the Alexandria database"}, "ground_state": {"method": "r²SCAN+rVV10", "program": "dft", "energy_above_hull_meV_per_atom": 52, "magnetic_order": "antiferromagnetic"}, "notes_on_the_results": {"notes": ["With 2% less and more volume (steps of 0.02 in ln V), and the shape and atoms relaxed, in the same magnetic order, the pressure changes by +0.92 and −0.80 GPa, which is a bulk modulus of 43.0 GPa. Each 1% of volume changes a by 0.08%, b by 0.23% and c by 0.69%.", "The integral of the spin density's size, which is 0.15 μB per atom, changes by −3.33% when squeezed and by +2.15% when stretched, so d ln m/d ln V is 1.37.", "The remaining notes are on the crystal's structure and ground state.", "Only some starts reach its moments, and DFT often gives such a metal moments that the real one lacks, so this one's may not be real.", "The ground state's bands, in r²SCAN+rVV10, touch or overlap only slightly, and that functional can close a real gap."]}, "run_times": {"this_property": ["r²SCAN+rVV10 relaxation in a fixed cell, 9 runs (8 atoms, 360 k-points, spin-polarised): from 33 s (1 step) to 1.9 min (3 steps) on 16 vCPUs (AMD EPYC), summing to 9.3 min."]}}